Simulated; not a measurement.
{"formula": "Tl2ZrW3O12", "space_group": "R-3m", "property": "electric field gradients and quadrupole couplings", "method": {"name": "r²SCAN", "program": "dft", "known_error": "In our tests on 74 crystals, 83 quadrupole couplings of various elements lay typically 10% from the measured ones, and within 25% four times in five, though small ones can be far off."}, "notes": ["The gradients are for atoms at rest. Vzz is the tensor's principal value of largest size. A coupling is the size of eQVzz/h, for the isotope's tabulated quadrupole moment Q (Stone, IAEA, INDC(NDS)-0833, 2021). A site's number counts its element's sites in the structure's order.", "Spin–orbit coupling is left out, which can move the gradients at and beside Tl and W. In our tests it moved some heavy elements' by next to nothing, and Bi's in Bi₂Se₃ by over half.", "We haven't compared a gradient at Tl and W with measurement, so the known error doesn't cover it.", "The remaining notes are on the crystal's structure and ground state.", "In a wide-gap oxide of Ti, V, Nb, Ta, Mo or W, the gap in r²SCAN is typically 0 to 15% below the measured edge of absorption, by our tests.", "With spin–orbit coupling a gap in r²SCAN is usually too narrow, so it needn't be nearer the real one than the gap without."], "caution": "Some of these results are doubtful; see the notes after them.", "structure": {"cell": {"a": 7.314, "c": 18.362}, "sites": [["Tl", "6c", 0, 0, 0.3396], ["Zr", "3a", 0, 0, 0], ["W", "9d", 0.5, 0, 0.5], ["O", "18h", 0.1212, 0.8788, 0.1837], ["O", "18h", 0.1337, 0.8663, 0.9335]], "relaxed_in": "r²SCAN", "starting_structure": "a calculated one from the Alexandria database"}, "values": {"sites": {"Tl": {"Vzz_1e21_V_per_m2": 1.39, "asymmetry": 0.0}, "Zr": {"Vzz_1e21_V_per_m2": -1.29, "asymmetry": 0.0, "isotope": "91Zr", "quadrupole_coupling_size_MHz": 5.51, "highest_NQR_line_MHz": 1.65}, "W": {"Vzz_1e21_V_per_m2": -21.0, "asymmetry": 0.64}, "O1": {"Vzz_1e21_V_per_m2": -3.15, "asymmetry": 0.89, "Vzz_axis": "at 78° to its shortest bond (to W)", "isotope": "17O", "quadrupole_coupling_size_MHz": 1.95, "highest_NQR_line_MHz": 0.525}, "O2": {"Vzz_1e21_V_per_m2": 0.49, "asymmetry": 0.01, "Vzz_axis": "at 72° to its shortest bond (to W)", "isotope": "17O", "quadrupole_coupling_size_MHz": 0.304, "highest_NQR_line_MHz": 0.091}}}, "ground_state": {"method": "r²SCAN", "program": "dft", "energy_above_hull_meV_per_atom": 28, "magnetic_order": "none"}, "notes_on_the_results": {"notes": ["By Löwdin's projections, O1's p orbital along the axis of Vzz holds 1.68 electrons, and the two across it 1.61 each on average; O2's p orbital along the axis of Vzz holds 1.64 electrons, and the two across it 1.64 each on average. These counts move charge from anions to cations, so they compare only between sites with like neighbours, and to about 0.03 electron. In our tests an imbalance of under 0.2 electron followed the gradient poorly.", "Where the asymmetry is near 1, Vzz's sign and axis say little.", "The remaining notes are on the crystal's structure and ground state.", "Another structure of this formula, one built by analogy with a form of Tl₂ZrTe₃O₁₂, in space group C2, lies 25 meV per atom below the crystal."]}, "run_times": {"this_property": ["r²SCAN single point with electric field gradients (18 atoms, 5×5×5 k-mesh): 13 s on 4 vCPUs (Intel Xeon).", "r²SCAN single point (18 atoms, 5×5×5 k-mesh): 22 s on 4 vCPUs (Intel Xeon).", "Together these used 2.3 vCPU-minutes."]}}